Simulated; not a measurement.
{"formula": "Y2Mo3O12", "space_group": "Pbcn", "property": "lattice thermal conductivity", "of": {"temperature_K": 600}, "method": {"name": "the phonons' Boltzmann equation with three-phonon, four-phonon and isotope scattering, and wave-like tunnelling between branches, on forces from r²SCAN", "program": "The DFT code, phono3py 4.13 and FourPhonon 1.3, with our own scripts for the force constants", "known_error": "In our tests near 300 K, some in PBEsol, crystals that were too anharmonic for this method or had imaginary modes came out at 0.3 to 4 times the measured value."}, "notes": ["The crystal is taken as perfectly ordered, and any mixing of its elements on one kind of site, as in a solid solution, would usually lower the conductivity, and greatly if their masses differ widely.", "An element's sites are numbered in the order in which the structure lists them.", "Wavevectors q are in the reciprocal axes of the conventional cell.", "The remaining notes are on the crystal's structure and ground state.", "A real form can lie above another if it is made at high pressure or temperature. DFT can also misrank two forms, as r²SCAN puts rutile above anatase, and hcp Co above bcc.", "In a wide-gap oxide of Ti, V, Nb, Ta, Mo or W, the gap in r²SCAN is typically 0 to 15% below the measured edge of absorption, by our tests."], "caution": "Some of these results are doubtful; see the notes after them.", "structure": {"cell": {"a": 13.981, "b": 10.019, "c": 10.128}, "sites": [["Y", "8d", 0.118, 0.2492, 0.0327], ["Mo", "4c", 0, 0.974, 0.25], ["Mo", "8d", 0.1434, 0.3924, 0.3838], ["O", "8d", 0.0329, 0.3214, 0.4286], ["O", "8d", 0.0606, 0.1273, 0.865], ["O", "8d", 0.0835, 0.0762, 0.1675], ["O", "8d", 0.1395, 0.4338, 0.9111], ["O", "8d", 0.1645, 0.361, 0.215], ["O", "8d", 0.2353, 0.3212, 0.4802]], "relaxed_in": "r²SCAN", "starting_structure": "a calculated one from the Materials Project"}, "values": {"conductivity_W_per_m_K": null}, "ground_state": {"method": "r²SCAN", "program": "dft", "energy_above_hull_meV_per_atom": 8, "magnetic_order": "none"}, "notes_on_the_results": {"notes": ["The conductivity isn't settled, since at 600 K the calculated widths of its phonons are on average 50.2% of their frequencies, counting none as over 100%, and we trust this perturbation theory only up to 8%. Without four-phonon scattering, whose calculated rates are unsure once they are so high, the mean width would be 14.6%. The fitted force constants give no imaginary phonon.", "The solution itself came to 1.01 W/(m K), as a mean over directions. That and the figures below may be far off, and count as no values. In our tests, crystals that were too anharmonic mostly came out at 0.4 to 0.9 times their measured conductivities, but CuI at 4 times. The force constants were fitted to the forces in 36 randomly displaced supercells, with Born charges found by perturbation theory with r²SCAN.", "By direction, the solution came to 1.00 W/(m K) along a, 1.06 along b and 0.98 along c.", "The heat capacity is 1.80 MJ/(m³ K). In displacements as large as classical thermal motion's, the cubic forces are 21% of the harmonic ones. The strongest bonds set that figure, which says little of a loosely held atom. Over all the modes, most of which carry little heat, the phonons' widths are on average 50.2% of their frequencies, and would be 14.6% without four-phonon scattering. Four-phonon collisions make 59% of the scattering of those that carry the heat.", "Half of the heat is carried by phonons below 173 cm⁻¹, and nine tenths below 260, in a spectrum that reaches 989 and whose widest gap runs from 381 to 826. Half is carried by free paths of over 0.13 nm, in modes that hold 4.5% of the heat capacity. Half is carried by phonons that are faster than 1.8 km/s, and half by those that live longer than 0.08 ps. These medians follow whichever modes still carry the heat, so more scattering can raise them.", "By frequency, in steps of 50 cm⁻¹ from zero, the shares of the heat are 14, 9, 9, 36, 20, 5 and 4%, with 4% above 350. By branch, counted from the lowest at each wavevector, the first 6 carry 3, 4, 1, 2, 1 and 1%, and the other 198 together 89%.", "These are the 8 modes with the largest shares of the heat on this mesh of 75 wavevectors, each with its number of equivalent wavevectors, its frequency, speed and lifetime, and their joint share: branch 2 at q = (0, 1/5, 1/5), ×4, 19 cm⁻¹, 1.8 km/s, 0.73 ps, 2.2%; branch 69 at q = (1/3, 1/5, 2/5), ×8, 174 cm⁻¹, 4.2 km/s, 0.08 ps, 1.8%; branch 72 at q = (1/3, 1/5, 2/5), ×8, 177 cm⁻¹, 4.0 km/s, 0.08 ps, 1.8%; branch 70 at q = (1/3, 2/5, 1/5), ×8, 173 cm⁻¹, 4.3 km/s, 0.06 ps, 1.3%; branch 69 at q = (1/3, 2/5, 1/5), ×8, 171 cm⁻¹, 4.2 km/s, 0.05 ps, 1.3%; branch 68 at q = (1/3, 2/5, 2/5), ×8, 177 cm⁻¹, 3.2 km/s, 0.09 ps, 1.1%; branch 76 at q = (1/3, 2/5, 2/5), ×8, 199 cm⁻¹, 3.3 km/s, 0.08 ps, 1.1%; branch 4 at q = (0, 0, 1/5), ×2, 31 cm⁻¹, 4.0 km/s, 0.13 ps, 1.1%. The modes nearest Γ also stand for the longer waves that the mesh misses, so their shares, and those of the lowest frequencies, depend on the mesh. The four-phonon rates are sampled at random, so the lifetime and share of a mode that is scattered mostly that way can be far off.", "It would be 9% higher without four-phonon scattering, the same with one isotope of each element, and the same by relaxation times. Tunnelling between modes gives 97% of it, or 0.98 W/(m K), which is left out of the shares of the heat above. In grains of 100 nm, whose walls scatter every phonon, it is 1.01 W/(m K), or 100% as much. Of the heat in those grains, tunnelling aside, half is carried below 173 cm⁻¹ and nine tenths below 260, and the lowest three branches carry 7%. With the bulk crystal's tunnelling, the conductivity within such a grain is 1.00 W/(m K) along a, 1.06 along b and 0.98 along c. Tunnelling isn't calculated again for the mean values without four-phonon scattering, with one isotope of each element and in grains, but is held at 0.98 W/(m K).", "By the fitted force constants, the lowest optical mode at Γ is 19 cm⁻¹, with 84% of its kinetic energy on O (19% on O2 and 18% on O4) and 15% on Mo (13% on Mo1); and the lowest mode of the waves that double the cell, at q = (1/2, 1/2, 0), is 9 cm⁻¹, with 58% of its kinetic energy on O (23% on O2 and 10% on O3), 26% on Mo (26% on Mo2) and 15% on Y. Under 40 cm⁻¹ the fit can be off by tens of cm⁻¹, and can hide a weak instability.", "At 600 K its phonons are strongly damped. Heat then also shifts their frequencies, which is left out, and can change the value by a third or more. The widths and the four-phonon share may be too high, and the conductivity too low, since the crystal has stiff bonds, with phonons up to 989 cm⁻¹, and where such bonds swing, as in a molecular ion, this method can overstate four-phonon scattering.", "A separate calculation of its harmonic spectrum, by frozen waves, found no imaginary mode at its own wavevectors.", "The remaining notes are on the crystal's structure and ground state.", "The crystal lies 8 meV per atom above another structure of this formula, one built by analogy with a form of Sm₂Mo₃O₁₂, in space group C2/c."]}, "run_times": {"this_property": ["Drawing of randomly displaced supercells: 6 s on 4 vCPUs (Intel Xeon).", "r²SCAN single point, 40 runs: from 24 s (204 atoms, 1 k-point) to 2.7 min (340 atoms, 2 k-points) on 16 vCPUs (AMD EPYC), summing to 42 min.", "r²SCAN DFPT permittivity and Born charges with their ground state (68 atoms, 8 k-points, further k-points of its own for the field's response): 90 s on 16 vCPUs (AMD EPYC).", "phono3py and FourPhonon, phonon Boltzmann transport with three-phonon scattering and randomly sampled four-phonon processes, after a fit of force constants to given forces (68 atoms, 75 three-phonon q-points): 16 min on 16 vCPUs (AMD EPYC).", "Together these used 16 vCPU-hours."]}}